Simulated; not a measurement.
{"formula": "MnSiO3", "space_group": "P2_1/c", "property": "infrared spectrum", "method": {"name": "r²SCAN+U (U = 1.7 eV on Mn), from the harmonic vibrations at Γ and the Born charges, with those charges from Berry phases, and with the electronic permittivity in HSE06", "program": "dft", "known_error": "In our tests of r²SCAN on 200 measured infrared and Raman lines of 41 crystals, half of the frequencies were within 1.6% and nine in ten within 7%, soft ones worst, but no intensity was compared with a measurement; none of those tests was on a magnet."}, "notes": ["In our tests HSE06's electronic permittivity was 5% below the measured one in MnO, and 7 to 25% below PBEsol+U's in four oxides.", "By symmetry, the optical modes are 30Ag + 30Bg, seen in Raman spectra alone; and 29Au + 28Bu, seen in infrared spectra alone.", "The lines are at their harmonic, transverse frequencies. Stability away from Γ wasn't calculated. Intensities are areas, averaged over directions and for a mole of the formula as it's written. A relative one has the largest as 100, and is null where symmetry forbids the line. Brackets give the direction of the field that is absorbed. Only the main shares of the kinetic energy are given. A line with no motion named may still stretch bonds.", "The remaining notes are on the crystal's structure and ground state.", "The measured crystal that matches it was made under high pressure, and may be only metastable at normal pressure.", "In our tests on oxides of divalent Mn or Ni, the gap in r²SCAN with a U was mostly too narrow, by up to 1.8 eV.", "r²SCAN+U can choose the wrong magnetic order, or give one to a crystal that really has none."], "values": {"infrared_active_lines": 57, "strongest_line_cm-1": 916, "its_intensity_km_per_mol": 602, "total_intensity_km_per_mol": 3596, "highest_polar_longitudinal_frequency_cm-1": 1105, "lines": [{"frequency_cm-1": 64, "symmetry": "Ag", "relative_intensity": null, "raman_active": true, "kinetic_energy": "O 52%, Mn 32%, Si 16%"}, {"frequency_cm-1": 74, "symmetry": "Au (∥ b)", "relative_intensity": 0, "raman_active": false, "kinetic_energy": "O 45%, Mn 37%, Si 19%"}, {"frequency_cm-1": 95, "symmetry": "Ag", "relative_intensity": null, "raman_active": true, "kinetic_energy": "O 64%, Mn 24%"}, {"frequency_cm-1": 100, "symmetry": "Bu (⊥ b)", "relative_intensity": 0, "raman_active": false, "kinetic_energy": "O 79%"}, {"frequency_cm-1": 101, "symmetry": "Bg", "relative_intensity": null, "raman_active": true, "kinetic_energy": "Mn 74%"}, {"frequency_cm-1": 108, "symmetry": "Ag", "relative_intensity": null, "raman_active": true, "kinetic_energy": "Mn 57%, O 32%"}, {"frequency_cm-1": 110, "symmetry": "Bu (⊥ b)", "relative_intensity": 0, "raman_active": false, "kinetic_energy": "Mn 42%, O 38%, Si 20%"}, {"frequency_cm-1": 115, "symmetry": "Bg", "relative_intensity": null, "raman_active": true, "kinetic_energy": "Mn 79%"}, {"frequency_cm-1": 117, "symmetry": "Bg", "relative_intensity": null, "raman_active": true, "kinetic_energy": "O 45%, Mn 32%, Si 23%"}, {"frequency_cm-1": 122, "symmetry": "Ag", "relative_intensity": null, "raman_active": true, "kinetic_energy": "Mn 76%, O 15%"}, {"frequency_cm-1": 124, "symmetry": "Bg", "relative_intensity": null, "raman_active": true, "kinetic_energy": "Mn 48%, O 40%"}, {"frequency_cm-1": 126, "symmetry": "Ag", "relative_intensity": null, "raman_active": true, "kinetic_energy": "O 46%, Mn 40%"}, {"frequency_cm-1": 128, "symmetry": "Bu (⊥ b)", "relative_intensity": 1, "raman_active": false, "kinetic_energy": "Mn 81%"}, {"frequency_cm-1": 132, "symmetry": "Au (∥ b)", "relative_intensity": 0, "raman_active": false, "kinetic_energy": "Mn 71%, O 24%"}, {"frequency_cm-1": 138, "symmetry": "Bg", "relative_intensity": null, "raman_active": true, "kinetic_energy": "O 52%, Mn 38%"}, {"frequency_cm-1": 139, "symmetry": "Au (∥ b)", "relative_intensity": 1, "raman_active": false, "kinetic_energy": "Mn 75%, O 18%"}, {"frequency_cm-1": 140, "symmetry": "Bu (⊥ b)", "relative_intensity": 0, "raman_active": false, "kinetic_energy": "Mn 50%, O 40%"}, {"frequency_cm-1": 143, "symmetry": "Au (∥ b)", "relative_intensity": 13, "raman_active": false, "kinetic_energy": "Mn 45%, O 43%"}, {"frequency_cm-1": 147, "symmetry": "Ag", "relative_intensity": null, "raman_active": true, "kinetic_energy": "O 42%, Mn 35%, Si 23%"}, {"frequency_cm-1": 158, "symmetry": "Ag", "relative_intensity": null, "raman_active": true, "kinetic_energy": "Mn 62%, O 21%, Si 17%"}, {"frequency_cm-1": 161, "symmetry": "Au (∥ b)", "relative_intensity": 0, "raman_active": false, "kinetic_energy": "Mn 62%, O 25%"}, {"frequency_cm-1": 164, "symmetry": "Bg", "relative_intensity": null, "raman_active": true, "kinetic_energy": "Mn 67%, O 23%"}, {"frequency_cm-1": 175, "symmetry": "Ag", "relative_intensity": null, "raman_active": true, "kinetic_energy": "Mn 54%, O 40%"}, {"frequency_cm-1": 177, "symmetry": "Au (∥ b)", "relative_intensity": 0, "raman_active": false, "kinetic_energy": "Mn 79%"}, {"frequency_cm-1": 191, "symmetry": "Bu (⊥ b)", "relative_intensity": 0, "raman_active": false, "kinetic_energy": "Mn 64%, O 30%"}, {"frequency_cm-1": 202, "symmetry": "Bg", "relative_intensity": null, "raman_active": true, "kinetic_energy": "Mn 77%, O 20%"}, {"frequency_cm-1": 204, "symmetry": "Ag", "relative_intensity": null, "raman_active": true, "kinetic_energy": "O 45%, Mn 42%"}, {"frequency_cm-1": 205, "symmetry": "Bu (⊥ b)", "relative_intensity": 8, "raman_active": false, "kinetic_energy": "Mn 53%, O 34%"}, {"frequency_cm-1": 209, "symmetry": "Au (∥ b)", "relative_intensity": 0, "raman_active": false, "kinetic_energy": "O 61%, Mn 36%"}, {"frequency_cm-1": 211, "symmetry": "Bg", "relative_intensity": null, "raman_active": true, "kinetic_energy": "Mn 73%, O 20%"}, {"frequency_cm-1": 215, "symmetry": "Bu (⊥ b)", "relative_intensity": 8, "raman_active": false, "kinetic_energy": "Mn 49%, O 44%"}, {"frequency_cm-1": 233, "symmetry": "Bu (⊥ b)", "relative_intensity": 11, "raman_active": false, "kinetic_energy": "O 56%, Mn 29%"}, {"frequency_cm-1": 237, "symmetry": "Ag", "relative_intensity": null, "raman_active": true, "kinetic_energy": "O 50%, Mn 31%, Si 18%"}, {"frequency_cm-1": 243, "symmetry": "Ag", "relative_intensity": null, "raman_active": true, "kinetic_energy": "O 56%, Si 24%, Mn 20%"}, {"frequency_cm-1": 247, "symmetry": "Bu (⊥ b)", "relative_intensity": 3, "raman_active": false, "kinetic_energy": "O 52%, Mn 30%, Si 17%"}, {"frequency_cm-1": 252, "symmetry": "Au (∥ b)", "relative_intensity": 15, "raman_active": false, "kinetic_energy": "O 57%, Mn 36%"}, {"frequency_cm-1": 260, "symmetry": "Bg", "relative_intensity": null, "raman_active": true, "kinetic_energy": "O 58%, Mn 33%"}, {"frequency_cm-1": 263, "symmetry": "Bu (⊥ b)", "relative_intensity": 2, "raman_active": false, "kinetic_energy": "O 71%, Mn 25%"}, {"frequency_cm-1": 267, "symmetry": "Ag", "relative_intensity": null, "raman_active": true, "kinetic_energy": "O 51%, Mn 38%"}, {"frequency_cm-1": 269, "symmetry": "Bg", "relative_intensity": null, "raman_active": true, "kinetic_energy": "O 76%, Si 17%"}, {"frequency_cm-1": 272, "symmetry": "Au (∥ b)", "relative_intensity": 1, "raman_active": false, "kinetic_energy": "Mn 58%, O 34%"}, {"frequency_cm-1": 272, "symmetry": "Bu (⊥ b)", "relative_intensity": 1, "raman_active": false, "kinetic_energy": "O 77%, Si 16%"}, {"frequency_cm-1": 287, "symmetry": "Bg", "relative_intensity": null, "raman_active": true, "kinetic_energy": "O 79%"}, {"frequency_cm-1": 290, "symmetry": "Ag", "relative_intensity": null, "raman_active": true, "kinetic_energy": "O 89%"}, {"frequency_cm-1": 291, "symmetry": "Au (∥ b)", "relative_intensity": 0, "raman_active": false, "kinetic_energy": "O 90%"}, {"frequency_cm-1": 292, "symmetry": "Au (∥ b)", "relative_intensity": 0, "raman_active": false, "kinetic_energy": "O 84%"}, {"frequency_cm-1": 294, "symmetry": "Bu (⊥ b)", "relative_intensity": 10, "raman_active": false, "kinetic_energy": "O 67%, Si 18%"}, {"frequency_cm-1": 296, "symmetry": "Bg", "relative_intensity": null, "raman_active": true, "kinetic_energy": "O 83%"}, {"frequency_cm-1": 322, "symmetry": "Ag", "relative_intensity": null, "raman_active": true, "kinetic_energy": "O 73%"}, {"frequency_cm-1": 324, "symmetry": "Ag", "relative_intensity": null, "raman_active": true, "kinetic_energy": "O 75%, Mn 16%"}, {"frequency_cm-1": 334, "symmetry": "Bu (⊥ b)", "relative_intensity": 6, "raman_active": false, "kinetic_energy": "O 63%, Mn 26%"}, {"frequency_cm-1": 335, "symmetry": "Au (∥ b)", "relative_intensity": 0, "raman_active": false, "kinetic_energy": "O 89%"}, {"frequency_cm-1": 342, "symmetry": "Bg", "relative_intensity": null, "raman_active": true, "kinetic_energy": "O 94%"}, {"frequency_cm-1": 343, "symmetry": "Ag", "relative_intensity": null, "raman_active": true, "kinetic_energy": "O 73%, Mn 17%"}, {"frequency_cm-1": 348, "symmetry": "Bg", "relative_intensity": null, "raman_active": true, "kinetic_energy": "O 85%"}, {"frequency_cm-1": 357, "symmetry": "Bu (⊥ b)", "relative_intensity": 0, "raman_active": false, "kinetic_energy": "O 83%"}, {"frequency_cm-1": 364, "symmetry": "Au (∥ b)", "relative_intensity": 1, "raman_active": false, "kinetic_energy": "O 96%"}, {"frequency_cm-1": 373, "symmetry": "Ag", "relative_intensity": null, "raman_active": true, "kinetic_energy": "O 82%"}, {"frequency_cm-1": 388, "symmetry": "Ag", "relative_intensity": null, "raman_active": true, "kinetic_energy": "O 80%"}, {"frequency_cm-1": 390, "symmetry": "Bu (⊥ b)", "relative_intensity": 14, "raman_active": false, "kinetic_energy": "O 80%"}, {"frequency_cm-1": 394, "symmetry": "Bg", "relative_intensity": null, "raman_active": true, "kinetic_energy": "O 76%, Si 18%"}, {"frequency_cm-1": 401, "symmetry": "Au (∥ b)", "relative_intensity": 0, "raman_active": false, "kinetic_energy": "O 59%, Si 30%"}, {"frequency_cm-1": 411, "symmetry": "Bu (⊥ b)", "relative_intensity": 3, "raman_active": false, "kinetic_energy": "O 76%, Si 21%"}, {"frequency_cm-1": 415, "symmetry": "Au (∥ b)", "relative_intensity": 0, "raman_active": false, "kinetic_energy": "O 50%, Si 44%"}, {"frequency_cm-1": 418, "symmetry": "Bg", "relative_intensity": null, "raman_active": true, "kinetic_energy": "O 59%, Si 31%"}, {"frequency_cm-1": 437, "symmetry": "Bg", "relative_intensity": null, "raman_active": true, "kinetic_energy": "O 79%, Si 16%"}, {"frequency_cm-1": 441, "symmetry": "Bg", "relative_intensity": null, "raman_active": true, "kinetic_energy": "O 65%, Si 31%"}, {"frequency_cm-1": 445, "symmetry": "Au (∥ b)", "relative_intensity": 0, "raman_active": false, "kinetic_energy": "O 74%, Si 19%"}, {"frequency_cm-1": 449, "symmetry": "Au (∥ b)", "relative_intensity": 10, "raman_active": false, "kinetic_energy": "O 78%, Si 19%"}, {"frequency_cm-1": 462, "symmetry": "Au (∥ b)", "relative_intensity": 12, "raman_active": false, "kinetic_energy": "O 88%"}, {"frequency_cm-1": 464, "symmetry": "Bu (⊥ b)", "relative_intensity": 33, "raman_active": false, "kinetic_energy": "O 71%, Si 25%"}, {"frequency_cm-1": 476, "symmetry": "Au (∥ b)", "relative_intensity": 11, "raman_active": false, "kinetic_energy": "O 75%, Si 20%"}, {"frequency_cm-1": 476, "symmetry": "Bu (⊥ b)", "relative_intensity": 38, "raman_active": false, "kinetic_energy": "O 73%, Si 25%"}, {"frequency_cm-1": 484, "symmetry": "Bg", "relative_intensity": null, "raman_active": true, "kinetic_energy": "O 90%"}, {"frequency_cm-1": 487, "symmetry": "Ag", "relative_intensity": null, "raman_active": true, "kinetic_energy": "O 76%, Si 23%"}, {"frequency_cm-1": 497, "symmetry": "Bg", "relative_intensity": null, "raman_active": true, "kinetic_energy": "O 96%"}, {"frequency_cm-1": 498, "symmetry": "Ag", "relative_intensity": null, "raman_active": true, "kinetic_energy": "O 72%, Si 27%"}, {"frequency_cm-1": 499, "symmetry": "Au (∥ b)", "relative_intensity": 0, "raman_active": false, "kinetic_energy": "O 96%"}, {"frequency_cm-1": 503, "symmetry": "Bu (⊥ b)", "relative_intensity": 1, "raman_active": false, "kinetic_energy": "O 67%, Si 27%"}, {"frequency_cm-1": 514, "symmetry": "Au (∥ b)", "relative_intensity": 3, "raman_active": false, "kinetic_energy": "O 81%, Si 17%"}, {"frequency_cm-1": 516, "symmetry": "Ag", "relative_intensity": null, "raman_active": true, "kinetic_energy": "O 63%, Si 30%"}, {"frequency_cm-1": 524, "symmetry": "Ag", "relative_intensity": null, "raman_active": true, "kinetic_energy": "O 70%, Si 28%"}, {"frequency_cm-1": 525, "symmetry": "Bu (⊥ b)", "relative_intensity": 4, "raman_active": false, "kinetic_energy": "O 73%, Si 23%"}, {"frequency_cm-1": 533, "symmetry": "Bg", "relative_intensity": null, "raman_active": true, "kinetic_energy": "O 72%, Si 21%"}, {"frequency_cm-1": 549, "symmetry": "Bg", "relative_intensity": null, "raman_active": true, "kinetic_energy": "O 81%, Si 17%"}, {"frequency_cm-1": 610, "symmetry": "Bu (⊥ b)", "relative_intensity": 17, "raman_active": false, "kinetic_energy": "O 59%, Si 39%"}, {"frequency_cm-1": 623, "symmetry": "Ag", "relative_intensity": null, "raman_active": true, "kinetic_energy": "O 55%, Si 41%"}, {"frequency_cm-1": 645, "symmetry": "Bu (⊥ b)", "relative_intensity": 1, "raman_active": false, "kinetic_energy": "O 74%, Si 26%"}, {"frequency_cm-1": 646, "symmetry": "Ag", "relative_intensity": null, "raman_active": true, "kinetic_energy": "O 67%, Si 31%"}, {"frequency_cm-1": 725, "symmetry": "Au (∥ b)", "relative_intensity": 0, "raman_active": false, "kinetic_energy": "Si 86%", "motion": "stretches Si–O"}, {"frequency_cm-1": 727, "symmetry": "Au (∥ b)", "relative_intensity": 3, "raman_active": false, "kinetic_energy": "Si 83%, O 17%", "motion": "stretches Si–O"}, {"frequency_cm-1": 733, "symmetry": "Bg", "relative_intensity": null, "raman_active": true, "kinetic_energy": "Si 84%, O 16%", "motion": "stretches Si–O"}, {"frequency_cm-1": 740, "symmetry": "Bg", "relative_intensity": null, "raman_active": true, "kinetic_energy": "Si 81%, O 19%", "motion": "stretches Si–O"}, {"frequency_cm-1": 866, "symmetry": "Au (∥ b)", "relative_intensity": 32, "raman_active": false, "kinetic_energy": "O 77%, Si 23%", "motion": "stretches Si–O"}, {"frequency_cm-1": 867, "symmetry": "Bg", "relative_intensity": null, "raman_active": true, "kinetic_energy": "O 78%, Si 22%", "motion": "stretches Si–O"}, {"frequency_cm-1": 881, "symmetry": "Au (∥ b)", "relative_intensity": 2, "raman_active": false, "kinetic_energy": "O 79%, Si 21%", "motion": "stretches Si–O"}, {"frequency_cm-1": 894, "symmetry": "Bg", "relative_intensity": null, "raman_active": true, "kinetic_energy": "O 78%, Si 22%", "motion": "stretches Si–O"}, {"frequency_cm-1": 914, "symmetry": "Ag", "relative_intensity": null, "raman_active": true, "kinetic_energy": "O 76%, Si 23%", "motion": "stretches Si–O"}, {"frequency_cm-1": 914, "symmetry": "Bu (⊥ b)", "relative_intensity": 51, "raman_active": false, "kinetic_energy": "O 76%, Si 24%", "motion": "stretches Si–O"}, {"frequency_cm-1": 916, "symmetry": "Bu (⊥ b)", "relative_intensity": 100, "raman_active": false, "kinetic_energy": "O 65%, Si 35%", "motion": "stretches Si–O"}, {"frequency_cm-1": 917, "symmetry": "Ag", "relative_intensity": null, "raman_active": true, "kinetic_energy": "O 70%, Si 30%", "motion": "stretches Si–O"}, {"frequency_cm-1": 949, "symmetry": "Ag", "relative_intensity": null, "raman_active": true, "kinetic_energy": "O 74%, Si 26%", "motion": "stretches Si–O"}, {"frequency_cm-1": 953, "symmetry": "Bu (⊥ b)", "relative_intensity": 43, "raman_active": false, "kinetic_energy": "O 77%, Si 23%", "motion": "stretches Si–O"}, {"frequency_cm-1": 967, "symmetry": "Au (∥ b)", "relative_intensity": 3, "raman_active": false, "kinetic_energy": "O 68%, Si 32%", "motion": "stretches Si–O"}, {"frequency_cm-1": 969, "symmetry": "Au (∥ b)", "relative_intensity": 7, "raman_active": false, "kinetic_energy": "O 80%, Si 20%", "motion": "stretches Si–O"}, {"frequency_cm-1": 971, "symmetry": "Ag", "relative_intensity": null, "raman_active": true, "kinetic_energy": "O 59%, Si 41%", "motion": "stretches Si–O"}, {"frequency_cm-1": 972, "symmetry": "Bg", "relative_intensity": null, "raman_active": true, "kinetic_energy": "O 81%, Si 19%", "motion": "stretches Si–O"}, {"frequency_cm-1": 980, "symmetry": "Bu (⊥ b)", "relative_intensity": 7, "raman_active": false, "kinetic_energy": "O 66%, Si 34%", "motion": "stretches Si–O"}, {"frequency_cm-1": 987, "symmetry": "Ag", "relative_intensity": null, "raman_active": true, "kinetic_energy": "O 65%, Si 35%", "motion": "stretches Si–O"}, {"frequency_cm-1": 987, "symmetry": "Bg", "relative_intensity": null, "raman_active": true, "kinetic_energy": "O 57%, Si 42%", "motion": "stretches Si–O"}, {"frequency_cm-1": 993, "symmetry": "Ag", "relative_intensity": null, "raman_active": true, "kinetic_energy": "O 66%, Si 34%", "motion": "stretches Si–O"}, {"frequency_cm-1": 996, "symmetry": "Bg", "relative_intensity": null, "raman_active": true, "kinetic_energy": "O 70%, Si 30%", "motion": "stretches Si–O"}, {"frequency_cm-1": 1000, "symmetry": "Bu (⊥ b)", "relative_intensity": 45, "raman_active": false, "kinetic_energy": "O 62%, Si 38%", "motion": "stretches Si–O"}, {"frequency_cm-1": 1020, "symmetry": "Au (∥ b)", "relative_intensity": 41, "raman_active": false, "kinetic_energy": "O 60%, Si 40%", "motion": "stretches Si–O"}, {"frequency_cm-1": 1030, "symmetry": "Au (∥ b)", "relative_intensity": 27, "raman_active": false, "kinetic_energy": "O 87%", "motion": "stretches Si–O"}, {"frequency_cm-1": 1053, "symmetry": "Bg", "relative_intensity": null, "raman_active": true, "kinetic_energy": "O 79%, Si 21%", "motion": "stretches Si–O"}, {"frequency_cm-1": 1102, "symmetry": "Bu (⊥ b)", "relative_intensity": 0, "raman_active": false, "kinetic_energy": "O 56%, Si 43%", "motion": "stretches Si–O"}]}, "structure": {"cell": {"a": 9.616, "b": 9.234, "c": 5.318, "beta": 102.89}, "sites": [["Mn", "4e", 0.2481, 0.0122, 0.4797], ["Mn", "4e", 0.249, 0.649, 0.4836], ["Si", "4e", 0.0505, 0.1653, 0.8004], ["Si", "4e", 0.4552, 0.1628, 0.2414], ["O", "4e", 0.1013, 0.213, 0.1081], ["O", "4e", 0.1225, 0.6593, 0.77], ["O", "4e", 0.1297, 0.0182, 0.7548], ["O", "4e", 0.3722, 0.6615, 0.1945], ["O", "4e", 0.3801, 0.0071, 0.2187], ["O", "4e", 0.3968, 0.2404, 0.4792]], "relaxed_in": "r²SCAN+U (U = 1.7 eV on Mn)", "starting_structure": "a measured one from the Crystallography Open Database"}, "ground_state": {"method": "r²SCAN+U", "program": "dft", "energy_above_hull_meV_per_atom": 0, "magnetic_order": "antiferromagnetic"}, "notes_on_the_results": {"notes": ["The Born charges, as means over directions and each element's atoms, are 2.36 for Mn, 3.32 for Si and −1.89 for O."]}, "run_times": {"this_property": ["r²SCAN+U finite-difference Γ-point phonons with their ground state (40 atoms, 20 k-points, spin-polarised): 57 min on 16 vCPUs (AMD EPYC).", "r²SCAN+U single point with Berry-phase polarisation, 61 runs (40 atoms, 45 k-points, spin-polarised): 3.0 to 5.0 min each on 16 vCPUs (AMD EPYC), summing to 4.0 h.", "HSE06 single point (40 atoms, 6 k-points, spin-polarised): 68 s on 16 vCPUs (AMD EPYC).", "HSE06 DFPT permittivity and Born charges with their ground state (40 atoms, 6 k-points, spin-polarised): 12 min on 32 vCPUs (AMD EPYC).", "Together these used 86 vCPU-hours."]}}